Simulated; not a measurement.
{"film": "amorphous In–Ga–Mg oxide (In:Ga:Mg = 1:1:1)", "defect": "an oxygen vacancy", "series": "Oxygen vacancies in amorphous In–Ga–Mg oxide (In:Ga:Mg = 1:1:1), from site to site", "method": "Plane-wave PAW DFT in our DFT code, at the one k-point (¼, ¼, ¼) and at the film's own fixed lattice. r²SCAN found the structures, with the middle of a smooth cutoff at 330 eV in the searches and then at 540 eV. HSE06, DD-PBE0 and HISS are single points at those structures, at 510 eV. DD-PBE0 has 1/ε∞ = 0.3 of exact exchange, by the film's calculated ε∞, and HISS is a double range-separated hybrid. An even number of electrons was relaxed without spin, and then tested for a lower magnetic state in r²SCAN, but in the hybrids only at saddles with a narrow gap. \"HSE06, relaxed\" is no single point, but has each structure converged again in HSE06. At each charge DFT relaxed starting structures about the site, and for a full shell that stayed there a learned potential proposed more. The lowest form at the site was taken, which needn't be the lowest in the cell. Where hops were searched, it then settled, step by step, into any lower minimum that it reaches with its electrons kept, either over less than 0.2 eV or, if that minimum is no hop away, by a way no higher than its lowest hop. Values are for the settled form unless they say otherwise. A vacancy lies at that O site of the perfect film which is left over when all O are matched to those by the least movement, so it can move while trapped electrons stay on some of the same metals. An ionised one often settles at another site, and its main level then includes that move. Annealing, which wasn't done, would let an ionised one find lower sites and the glass close up further about it, and so raise its levels. Where no other start held two electrons, some moved metals or an O by 1 to 3 Å to make room for them, and how fast such a form arises is unknown. A formation energy has the Fermi level at the conduction edge, counts O from ½O₂ and H from ½H₂ at rest, and has Kumagai and Oba's correction for a charge's images. A level (q/q′) is the Fermi level at which those charges tie. Levels are counted from the same method's conduction edge in the perfect cell, with its atoms at rest, so a negative one is in the gap and a positive one in the band. That edge is at Γ, from a 2×2×2 mesh. Electrons that spread over more than a quarter of the atoms are the band's, and give no value. Atoms' shares and charges, lengths and harmonic wavenumbers are r²SCAN's. A free energy adds the ideal gas and three modes for each atom that comes or goes, and no other change in the film's vibrations or edges. To see whether the glass itself had relaxed, each full shell's form was undone, with any missing O put back in the best of up to 25 holes. A form one hop away wasn't, and may include such a gain. It's the end of one of the lowest few hops, and others may end lower. A metal counts as bonded to O and to H within 2.65 and 2.45 Å for In, 2.35 and 2.2 Å for Ga and 2.65 and 2.45 Å for Mg. A bond to O is broken or made if it passes that by 0.15 Å on both sides. Coordinates are in Å from the O, the vacant site, the H or the middle of two H.", "film's_making": "The film is modelled by 6 cubic and periodic cells of 154 atoms, with no surface and no hydrogen of their own. They're fully oxidised (In at +3, Ga at +3, Mg at +2), so no cation dopes them, and they have no carriers. A learned potential cooled each from a melt, at 30 K/ps from 1,900 to 700 K, at no pressure. Its cations began mixed at random, and cells so small can't show whether they would separate. r²SCAN relaxed the cells to zero pressure, though a cube keeps a shear stress, mostly of 1 to 2 GPa, and aged them: it put a vacancy (neutral, and +2) or a proton at each O, or a hydride beside each metal atom, relaxed, undid that and relaxed again, and kept forms that were over 0.04 eV lower with no O–O or metal–metal bond. A wider search can still find lower ones. A sputtered or ALD film isn't made so, and its structure may differ.", "known_errors": "A random sample of defects was repeated, across some tens of amorphous oxides of In or Sn with various other cations. At the same structures, 34 r²SCAN levels differed in VASP by 0.03 eV, and 70 formation energies by 0.05 (root mean squares; 2 and 4% of the gap). From each method's conduction edge, 136 levels lay on average 0.53 eV higher in r²SCAN than in the RPA with G₀W₀'s edge, and 0.38 higher in HSE06 (20 and 14% of G₀W₀'s gap). DD-PBE0's and HISS's differed from the RPA's by 2 and 4% of it (root mean squares), though their gaps are 19 and 23% wider. None of those was a one-electron level, or that of a hydroxyl's own search. The following tests are of the same methods in amorphous In–Ga–Zn oxides, and not in this film. At 34 sites r²SCAN's search was repeated with twice the effort and another seed. Of their 60 forms, 49 kept their energy within 0.05 eV. Seven came out lower, by up to 0.4 eV (about 30% of r²SCAN's gap), and four higher, by up to 0.75. Forms in five compositions were relaxed again in cells eight times as large, in r²SCAN at the lower cutoff and with no new search. Some bare vacancies then gave their electrons to the band, and fell by 0.4 to 1.5 eV (30% of r²SCAN's gap or more), so the small cell can hold forms that a film wouldn't. They were all three neutral ones whose filled level lay within 0.3 eV of the conduction edge, three of 13 from there to 0.7, and seven of nine at +1 within 0.6, but none of 13 deeper forms. With electrons kept at the defect, 39 levels moved by 0.05 eV (root mean square; 4% of that gap), and 81 formation energies by 0.06, but 20 others, in which more than five atoms move over 0.5 Å, by 0.18 (15%). Where the ionised vacancy barely stays at its site, how far it settles depends on the search. ", "lab_check": "Nothing that this method gives for defects in this film has been checked against measurements. Against six measured amorphous oxides with Sn or Mg, HSE06's gaps were on average 31% too narrow, and HISS's and DD-PBE0's 12 and 15% off (root mean squares). What follows is of the same method in oxides of In, Ga and Zn alone. We found no measured thermodynamic level or formation energy of this defect in an amorphous film, so those and their trends with composition are unchecked. In crystalline ZnO, each method makes the vacancy deep, with no stable +1 charge, as is observed. Its filled level's depth there was 32% (1.0 eV) less than its absorption peak's energy in HSE06, which misses our bar of 0.8 eV, and 9 to 11% less in DD-PBE0 and HISS. With no bar set, 53 neutral vacancies' filled levels in amorphous InGaZnO₄ were compared with the mean optical depths of states in two sorts of transistor, which were put down to vacancies only by comparison with DFT. On average HSE06's were 17 and 31% too shallow, DD-PBE0's 36 and 13% too deep, and HISS's within 15%. HSE06's gap of amorphous InGaZnO₄ is 21% under measured ones, and DD-PBE0's and HISS's are 8 to 9% over.", "cell": {"atoms": "In22 Ga22 Mg22 O88", "side_Å": 12.42, "film's_density_g/cm³": 5.2}, "site": "cell 6, site 140 (In2Mg), an O that was chosen at random, apart from its cell's others", "that_O_in_the_perfect_film": {"its_metals_(and_how_many_O_each_has)": "Mg at 2.04 Å (5 O), In at 2.04 Å (5 O), In at 2.12 Å (5 O)", "Bader_charge_e": -1.36, "electron's_potential_energy_over_the_mean_at_O_eV": 0.23, "atoms_within_3.5_Å_xyz": "O 0.00 0.00 0.00; Mg -0.99 -1.74 -0.37; In -1.33 1.37 0.72; In 2.01 0.53 -0.43; O 2.38 0.42 1.66; O -0.28 -1.64 -2.48; O 1.59 1.21 -2.37; Ga 1.07 0.78 2.88; O -0.40 1.86 2.64; O -2.78 0.33 1.73; O -1.40 -2.56 1.54; O -2.91 -1.70 -0.61; O -2.71 1.95 -0.81"}, "cell's_gap_eV": {"r²SCAN": 1.78, "HSE06": 2.81, "DD-PBE0": 3.99, "HISS": 3.75, "HSE06, relaxed": 2.9}, "calculated_static_permittivity_in_the_correction": 12.0, "charges": [{"charge": "+2", "starting_structures": "22, of which 6 went to another place or bonding", "has_settled_at_another_O_site": {"its_metals_(and_how_many_O_each_has)": "Ga at 1.85 Å (4 O), Mg at 1.99 Å (4 O), In at 2.12 Å (6 O)", "Bader_charge_e": -1.39, "electron's_potential_energy_over_the_mean_at_O_eV": 0.35}, "from_the_chosen_site_Å": 5.58, "film's_change": {"furthest_move": "O by 2.94 Å", "move_over_0.5_Å": "5 O and 1 Mg", "bonds_broken": "1 In–O, 2 Ga–O and 1 Mg–O", "bonds_made": "2 In–O, 2 Ga–O and 2 Mg–O"}, "atoms_within_3.5_Å_xyz": "O 1.45 0.73 -1.31; Ga 1.23 1.69 0.40; O -0.14 -2.19 -0.72; In -1.96 -1.15 -0.51; O -0.35 2.33 1.06; Mg -0.03 0.35 -2.59; O 2.19 0.70 1.62; O -2.79 0.81 -0.16; In 0.89 -2.57 1.10; O -1.26 -2.09 1.93; O -1.16 2.08 -2.04; O -1.86 -0.49 -2.55; Mg 3.11 -0.37 -0.73; Mg -1.22 1.46 2.63; O 2.67 -1.95 0.34; O -0.15 0.04 3.42", "formation_energy_eV": {"r²SCAN": 3.55, "HSE06": 3.78, "DD-PBE0": 4.86, "HISS": 4.88, "HSE06, relaxed": 3.81}, "of_which_the_images'_correction_in_r²SCAN_eV": 0.51, "formation_energy_at_the_chosen_site,_before_it_settles_eV": {"r²SCAN": 5.37, "HSE06": 5.52, "DD-PBE0": 6.51, "HISS": 6.47, "HSE06, relaxed": 5.57}}, {"charge": "+1", "starting_structures": "3", "trapped_electrons": {"of_the_highest_filled_level": "In with 4 O has 36% (and gains 0.55 e), In with 4 O has 6% (and gains 0.14 e)", "closest_of_those_metals": "In–In at 3.75 Å, against 3.63 in the perfect film"}, "film's_change": {"furthest_move": "Mg by 0.39 Å"}, "trapped_electrons'_Kohn–Sham_level_eV": {"r²SCAN": -1.53, "HSE06": -2.09, "DD-PBE0": -3.15, "HISS": -2.68, "HSE06, relaxed": -2.03}, "formation_energy_eV": {"r²SCAN": 4.45, "HSE06": 4.48, "DD-PBE0": 5.01, "HISS": 5.12, "HSE06, relaxed": 4.51}, "of_which_the_images'_correction_in_r²SCAN_eV": 0.13}, {"charge": "0", "starting_structures": "33", "trapped_electrons": {"of_the_highest_filled_level": "In with 4 O has 29% (and gains 0.87 e), In with 4 O has 12% (and gains 0.32 e)", "closest_of_those_metals": "In–In at 3.23 Å, against 3.63 in the perfect film"}, "film's_change": {"furthest_move": "In by 0.35 Å", "bonds_broken": "1 Mg–O"}, "atoms_within_3.5_Å_xyz": "In -1.07 1.23 0.57; In 1.96 0.68 -0.39; Mg -1.20 -2.02 -0.40; O 2.28 0.36 1.67; O -0.42 -1.68 -2.36; O 1.50 1.17 -2.39; O -2.68 0.38 1.66; Ga 1.04 0.83 2.93; O -1.42 -2.52 1.55; O -0.43 1.87 2.68; O -2.69 1.92 -0.80", "trapped_electrons'_Kohn–Sham_level_eV": {"r²SCAN": -1.34, "HSE06": -1.91, "DD-PBE0": -2.94, "HISS": -2.43, "HSE06, relaxed": -1.95}, "formation_energy_eV": {"r²SCAN": 3.49, "HSE06": 3.29, "DD-PBE0": 3.35, "HISS": 3.64, "HSE06, relaxed": 3.3}}], "level_(+2/0)_from_the_conduction_edge_eV": {"r²SCAN": -0.03, "HSE06": -0.24, "DD-PBE0": -0.75, "HISS": -0.62, "HSE06, relaxed": -0.25}, "stable_charge_at_the_conduction_edge,_before_any_hop": {"r²SCAN": "0", "HSE06": "0", "DD-PBE0": "0", "HISS": "0", "HSE06, relaxed": "0"}, "those_methods_agree_on_it": true, "levels_with_every_charge_at_the_chosen_site_eV": {"(+2/0)": {"r²SCAN": -0.94, "HSE06": -1.11, "DD-PBE0": -1.58, "HISS": -1.42, "HSE06, relaxed": -1.14}, "(+2/+1)": {"r²SCAN": -0.92, "HSE06": -1.04, "DD-PBE0": -1.51, "HISS": -1.35, "HSE06, relaxed": -1.07}, "(+1/0)": {"r²SCAN": -0.96, "HSE06": -1.18, "DD-PBE0": -1.65, "HISS": -1.48, "HSE06, relaxed": -1.21}}, "correlation_energy_U_there,_the_second_electron's_level_less_the_first's_eV": {"r²SCAN": -0.05, "HSE06": -0.14, "DD-PBE0": -0.15, "HISS": -0.13, "HSE06, relaxed": -0.14}, "note_on_the_runs": "A run of rough relaxations has up to four, with the time of all and the steps of the longest.", "run_times": ["rough r²SCAN relaxations of a search, in our DFT code, 28 runs (153 to 154 atoms): 64 to 964 s each on 4 vCPUs (AMD EPYC, Intel Xeon).", "relaxations with a learned potential, and not DFT, 2 runs (153 atoms): 6 s each on one shared H100.", "r²SCAN relaxation and single point, in our DFT code, 5 runs (153 to 154 atoms): 169 to 433 s each on 8 vCPUs (AMD EPYC, Intel Xeon).", "single points in HSE06, DD-PBE0, HISS, with the search for lower states, in our DFT code, 4 runs (153 atoms): 484 to 2,554 s each on 16 vCPUs (AMD EPYC).", "HSE06 relaxation and single point, in our DFT code, 4 runs (153 atoms): 298 to 1,160 s each on 16 vCPUs (AMD EPYC).", "the molecule O₂ in each method, in our DFT code (2 atoms): 476 s on 8 vCPUs (Intel Xeon).", "r²SCAN force constants by finite differences, in our DFT code (154 atoms): 256 s on 8 vCPUs (Intel Xeon).", "single points in HSE06, DD-PBE0, HISS, with the search for lower states, in our DFT code (154 atoms): 39 s on one H100.", "HSE06 relaxation and single point, in our DFT code (154 atoms): 22 s on one H100.", "single points in r²SCAN, HSE06, DD-PBE0, HISS, with the search for lower states, in our DFT code (154 atoms): 106 s on one H100.", "single points in HSE06, with the search for lower states, in our DFT code (154 atoms): 34 s on one H100."]}